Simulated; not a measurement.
{"formula": "SrMg5Zn3", "space_group": "Cmcm", "property": "Bader charges", "method": {"name": "r²SCAN, with Bader's analysis of the density", "program": "our DFT code", "known_error": "In our tests on over 100 crystals, our DFT code's and VASP's mean charges of an element differed by 0.01 e in the median, and by about 0.3 e at most, in perchlorates, where our DFT code's match a calculation with all the electrons."}, "notes": ["Sites are numbered by element in the order of the structure's list, and are given only where an element's atoms differ by 0.05 e or more.", "A Bader charge is not an oxidation state: in a salt it's usually smaller, and in an alloy it also counts how the atoms share the space.", "Our own script averages the atoms' charges, and gives any maximum of the density on a bond between two like atoms of a non-metal or metalloid to those atoms.", "Electrons between the atoms, as in an electride, count as an atom's unless the density has a maximum there."], "structure": {"cell": {"a": 4.509, "b": 13.91, "c": 13.404}, "sites": [["Sr", "4c", 0, 0.1583, 0.25], ["Mg", "4a", 0, 0, 0], ["Mg", "8f", 0, 0.2011, 0.5561], ["Mg", "8f", 0, 0.431, 0.1435], ["Zn", "4c", 0, 0.8729, 0.25], ["Zn", "8f", 0, 0.3918, 0.5559]], "relaxed_in": "r²SCAN", "starting_structure": "a calculated one from the Alexandria database"}, "values": {"mean_charges_e": {"Sr": 1.41, "Mg": 1.3, "Zn": -2.64}, "charges_of_unlike_sites_e": {"Mg1": 1.36, "Mg2": 1.27, "Mg3": 1.3, "Zn1": -2.41, "Zn2": -2.75}, "mean_basin_volumes_Å3": {"Sr": 23.7, "Mg": 9.5, "Zn": 46.3}}, "ground_state": {"method": "r²SCAN", "program": "our DFT code", "energy_above_hull_meV_per_atom": 64, "magnetic_order": "none"}, "run_times": {"this_property": ["Our DFT code, r²SCAN single point with Bader charges (18 atoms, 216 k-points): 36 s on 16 vCPUs (Intel Xeon)."]}}